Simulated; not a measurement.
{"material": "amorphous In₇₈Ga₁₃Hf₉ oxide", "family": "amorphous oxide semiconductors", "design": {"base": "In", "second": "Ga", "second_percent": 13, "third": "Hf", "third_percent": 9, "fourth": null, "fourth_percent": 0}, "nominal_atomic_percent": {"Ga": 5.11, "Hf": 3.54, "In": 30.65, "O": 60.71}, "method": "One cell of this glass, which learned potentials quenched from the melt and DFT then relaxed. One cell's values scatter about the glass's. Springs kept the hot anions from pairing. So fast a quench leaves more disorder than a real glass has, and the composition may really crystallise or unmix. VASP then calculated the cells in r²SCAN+rVV10 at one k-point, without spin. A cell counts as relaxed if no force is over 0.15 eV/Å. A learned potential proposes how the ions follow a strain or a field, and directions in which it slides are pinned. That can leave one cell's modulus a fifth too high. The moduli are Voigt's averages, an upper bound. Neighbours are counted within 1.32 times the cation's usual distance to its three nearest anions, and their means are over the cations. The mean bond length averages each kind of bond's median. The formation energy is from the elements' crystals and molecules, whose runs had their own cutoff and k-meshes, with no correction. The electrons' responses are plain r²SCAN's. ε∞ is from our DFT code, by perturbation theory on a 3×3×3 mesh, with the cells as VASP had relaxed them. The ions' part of κ is VASP's, with Born charges from a finite field at one k-point. The spectrum is VASP's, of independent electrons on a 3×3×3 mesh, with the empty bands raised by HSE06's shift. Tauc's line is fitted where α is 30,000 to 200,000 per cm, and no gap is given where it ends well below the cells' lowest transitions. The index is at 633 nm, from our DFT code's ε∞, with that spectrum's dispersion.", "check_against_measurements": {"summary": "Against measurements on dense films and bulk glasses of oxides and oxynitrides, this method's mean error, and its root-mean-square error in a change, were: density 1% low and 5% (45 cases); Young's modulus 18% low and 21% (29 cases); index 1% high and 3% (34 cases); dielectric constant κ 3% low and 37% (76 cases); Tauc gap 13% low and 23% (31 cases, and 1 with no value). Over amorphous materials of all sorts, they were 1% high and 2% for 50 bond lengths, and 1% high and 13% for 53 coordination numbers. No formation energy or thermal conductivity was compared. Those cases had ε∞ from VASP's finite field at one k-point, so the index and κ with our DFT code's ε∞ haven't been compared with measurements.", "properties": {"density": {"bar": "met", "least_change_taken_as_resolved": "12%"}, "Young's modulus": {"bar": "missed, with an error in a change of 21% (23% among films), against a bar of 11% and 64% for predicting no change", "least_change_taken_as_resolved": "26%"}, "refractive index": {"bar": "missed, with an error in a change of 4.1% among films, against a bar of 3.5% and 19% for predicting no change", "least_change_taken_as_resolved": "7%"}, "dielectric constant κ": {"bar": "missed, with an error in a change of 37% (45% among films), against a bar of 15% and 90% for predicting no change", "least_change_taken_as_resolved": "57%"}, "mean bond length": {"bar": "missed, with an error in a change of 2.7% among films, against a bar of 2% and 22% for predicting no change", "least_change_taken_as_resolved": "4%"}, "mean coordination number": {"bar": "missed, with an error in a change of 13% (15% among films), against a bar of 10% and 69% for predicting no change", "least_change_taken_as_resolved": "17%"}}}, "atoms_in_the_cell": {"Ga": 5, "Hf": 3, "In": 31, "O": 60}, "density_g_per_cm3": 6.861, "youngs_modulus_gpa": 110.963, "mean_coordination": 5.564, "mean_bond_length_angstrom": 2.133, "formation_energy_ev_per_atom": -1.982, "static_dielectric_constant": 14.952, "refractive_index": 2.14, "bulk_modulus_gpa": 105.711, "shear_modulus_gpa": 41.871, "electronic_dielectric_constant": 4.336, "hse06_gap_between_levels_at_gamma_ev": 2.33, "failures": [], "structure_from_the_learned_potential": {"cubic_cell_side_angstrom": 10.938, "positions_angstrom": {"Ga": [[1.926, 1.804, 7.689], [2.284, 9.191, 5.61], [10.635, 7.834, 7.284], [5.454, 8.468, 10.735], [8.434, 1.339, 3.58]], "Hf": [[6.154, 2.593, 6.481], [5.836, 2.994, 2.981], [2.706, 3.343, 4.579]], "In": [[6.617, 8.848, 3.002], [8.318, 3.424, 0.583], [3.555, 8.185, 2.896], [0.945, 2.952, 10.358], [5.541, 5.475, 8.692], [5.094, 0.231, 4.406], [8.409, 2.93, 8.618], [10.117, 9.383, 3.649], [2.833, 5.135, 1.12], [0.162, 10.409, 8.706], [1.939, 0.081, 2.921], [0.161, 3.433, 2.717], [5.556, 8.335, 6.296], [8.314, 6.203, 6.587], [6.081, 5.799, 0.867], [0.15, 1.179, 5.386], [2.651, 8.099, 8.594], [7.998, 10.523, 6.479], [6.657, 0.478, 0.644], [9.885, 0.501, 0.556], [0.949, 8.486, 0.911], [4.842, 2.862, 10.188], [8.17, 8.711, 9.306], [2.852, 0.158, 10.591], [8.512, 4.212, 4.493], [5.497, 5.698, 4.739], [10.581, 5.854, 9.76], [4.808, 10.695, 8.191], [9.414, 6.667, 2.067], [2.305, 5.085, 7.255], [0.758, 6.285, 4.41]], "O": [[3.766, 9.14, 6.888], [6.628, 9.48, 7.838], [8.258, 1.615, 10.422], [5.125, 0.775, 10.022], [1.201, 4.573, 5.547], [7.64, 1.49, 7.3], [3.396, 9.987, 4.179], [6.623, 9.687, 5.076], [0.715, 0.876, 10.285], [1.191, 9.0, 7.188], [1.464, 9.17, 9.933], [5.179, 4.888, 2.65], [10.139, 5.14, 3.372], [4.151, 9.186, 9.712], [1.047, 4.884, 0.159], [2.799, 9.918, 1.431], [6.333, 7.003, 9.95], [0.134, 10.282, 1.946], [0.214, 7.692, 2.902], [2.043, 4.479, 2.954], [3.876, 4.597, 5.605], [5.035, 0.948, 6.437], [7.66, 6.112, 4.56], [5.969, 2.483, 1.069], [3.668, 6.334, 8.17], [9.937, 3.886, 9.604], [2.794, 0.424, 8.48], [5.167, 7.673, 4.222], [0.898, 6.562, 8.196], [0.116, 1.193, 7.474], [8.526, 8.365, 2.809], [2.587, 7.167, 1.403], [2.397, 7.543, 4.728], [6.964, 9.483, 10.866], [9.138, 6.967, 8.405], [7.917, 3.127, 2.72], [6.207, 6.447, 6.866], [5.628, 10.557, 2.404], [8.062, 5.425, 1.139], [8.372, 0.38, 2.032], [10.314, 2.614, 1.066], [9.476, 9.406, 7.482], [5.168, 3.438, 8.008], [5.372, 7.738, 1.537], [10.258, 7.284, 0.253], [9.237, 0.009, 4.794], [2.195, 1.925, 5.903], [8.179, 4.086, 6.769], [6.932, 4.043, 9.818], [9.639, 9.913, 10.11], [9.782, 2.512, 4.359], [2.94, 2.321, 0.144], [4.463, 4.927, 10.757], [6.329, 3.819, 4.886], [0.894, 10.209, 4.711], [1.314, 1.903, 3.534], [1.953, 3.436, 8.489], [4.167, 2.143, 3.727], [10.13, 7.08, 5.705], [6.779, 1.511, 4.418]]}}, "structure_relaxed_by_dft": {"cubic_cell_side_angstrom": 10.936, "positions_angstrom": {"Ga": [[1.922, 1.806, 7.694], [2.287, 9.187, 5.609], [10.635, 7.827, 7.288], [5.45, 8.473, 10.736], [8.436, 1.339, 3.582]], "Hf": [[6.154, 2.609, 6.467], [5.834, 2.983, 2.969], [2.705, 3.34, 4.583]], "In": [[6.619, 8.852, 3.001], [8.314, 3.422, 0.577], [3.553, 8.182, 2.893], [0.938, 2.953, 10.359], [5.542, 5.478, 8.691], [5.093, 0.225, 4.415], [8.415, 2.928, 8.609], [10.117, 9.383, 3.654], [2.842, 5.128, 1.129], [0.166, 10.403, 8.703], [1.942, 0.084, 2.926], [0.164, 3.434, 2.706], [5.563, 8.333, 6.295], [8.309, 6.206, 6.584], [6.083, 5.799, 0.865], [0.145, 1.179, 5.389], [2.655, 8.1, 8.59], [7.999, 10.524, 6.487], [6.656, 0.482, 0.637], [9.881, 0.495, 0.555], [0.947, 8.484, 0.91], [4.832, 2.863, 10.178], [8.168, 8.699, 9.313], [2.85, 0.158, 10.596], [8.515, 4.215, 4.484], [5.492, 5.701, 4.731], [10.583, 5.853, 9.761], [4.809, 10.695, 8.189], [9.414, 6.668, 2.069], [2.307, 5.087, 7.258], [0.753, 6.277, 4.409]], "O": [[3.774, 9.142, 6.886], [6.63, 9.479, 7.844], [8.255, 1.607, 10.406], [5.114, 0.776, 10.022], [1.196, 4.563, 5.554], [7.631, 1.493, 7.293], [3.396, 9.983, 4.178], [6.632, 9.686, 5.073], [0.719, 0.872, 10.284], [1.195, 9.002, 7.191], [1.459, 9.158, 9.932], [5.16, 4.873, 2.638], [10.136, 5.139, 3.364], [4.142, 9.19, 9.714], [1.036, 4.882, 0.187], [2.8, 9.913, 1.433], [6.343, 7.013, 9.942], [0.134, 10.288, 1.953], [0.218, 7.694, 2.902], [2.042, 4.482, 2.968], [3.884, 4.586, 5.613], [5.032, 0.956, 6.442], [7.661, 6.12, 4.552], [5.973, 2.492, 1.051], [3.678, 6.339, 8.166], [9.951, 3.881, 9.589], [2.789, 0.415, 8.482], [5.163, 7.676, 4.228], [0.912, 6.557, 8.199], [0.104, 1.198, 7.48], [8.527, 8.37, 2.802], [2.587, 7.16, 1.397], [2.395, 7.533, 4.725], [6.966, 9.488, 10.867], [9.14, 6.957, 8.404], [7.911, 3.124, 2.713], [6.208, 6.443, 6.863], [5.627, 10.571, 2.407], [8.061, 5.425, 1.15], [8.365, 0.374, 2.031], [10.307, 2.605, 1.062], [9.473, 9.401, 7.477], [5.167, 3.434, 8.01], [5.37, 7.736, 1.542], [10.245, 7.285, 0.249], [9.235, 0.008, 4.799], [2.183, 1.917, 5.901], [8.155, 4.081, 6.767], [6.951, 4.06, 9.808], [9.635, 9.907, 10.106], [9.785, 2.516, 4.363], [2.936, 2.328, 0.156], [4.464, 4.93, 10.745], [6.333, 3.826, 4.865], [0.895, 10.213, 4.715], [1.321, 1.914, 3.528], [1.965, 3.442, 8.503], [4.168, 2.142, 3.738], [10.129, 7.066, 5.702], [6.773, 1.519, 4.425]]}}, "run_times": ["r²SCAN response to a field in our DFT code, 4 runs (99 to 102 atoms): 31 to 38 s each on one H100."]}